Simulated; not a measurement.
{"material": "amorphous B₁O₀.₆N₀.₆ on 4H-SiC", "family": "amorphous insulators on GaN and silicon carbide", "design": {"channel": "4H-SiC", "host": "B", "guest": null, "share": 0.4, "nitrogen": 0.5}, "what": "band alignment of amorphous B₁O₀.₆N₀.₆ on 4H-SiC(0001)", "method": "The line-up is the mean of 10 stacks in r²SCAN, and the insulator's edges are the median of 6 vibrating cells in dielectric-dependent PBE0. All were quenched with the learned potential PET-MAD. The channel's edges are HSE06's, with spin–orbit coupling. The code is our DFT code, but for the channel's lattice and spin–orbit shift and the permittivity, which are VASP's. The interfaces are abrupt, with no interlayer. A stack has a gap if r²SCAN gives it over 0.3 eV at its one k-point. The others are averaged in, and the barriers are unsound if they are the majority. The optical permittivity is from r²SCAN in VASP.", "check_against_measurements": {"summary": "Barriers for holes were compared with 18 photoemission values from three groups, mostly of simple oxides on GaN. A change of insulator within one group's values was 0.63 eV off, against 1.03 eV for predicting no change, but among the metal oxides alone it was hardly better than predicting no change. Barriers for electrons failed the same check (1.6 eV off, no better than no change), and oxynitrides, the interface's own dipole and the other properties are unchecked.", "properties": {"barrier for holes": {"bar": "missed, with an error in a change of 0.63 eV, where 0.5 was allowed and predicting no change gives 1.03", "least_change_taken_as_resolved": "0.65 eV"}}, "failed": {"barrier for electrons": "an error in a change of 1.63 eV, against a bar of 0.50 and 1.60 for predicting no change"}}, "known_limit": "Against 12 measured cases on GaN and SiC, ten of this method's conduction edges were within about 0.8 eV, as often high as low. MgO's was about 3 eV too low, and that of an oxide of Al and Ti 1.5 eV too high. So a change in the barrier for electrons between insulators was no better than predicting none.", "caveats": ["By our own rule, a cell is partly crystallised if its cations' strongest Bragg peak is over half a perfect crystal's. Glassy ones have 0.15 to 0.4 of it, and some lie between.", "The hybrid's gaps of these glasses can miss those of real films by about 2 eV either way. Silica's is 9.9 eV against a measured 8.9 (Afanas'ev and Stesmans, 2000), and MgO's barriers on GaN are 2.3 eV for holes and 0.1 for electrons, against a measured 1.2 and 2.8 (Supardan and colleagues, 2019)."], "percent_of_stacks_with_a_gap": 50.0, "channel_gap_ev": 3.137, "values": {"electron_barrier_ev": 3.104, "hole_barrier_ev": 0.658, "insulator_gap_ev": 6.899, "density_g_cm3": 1.727, "optical_permittivity": 2.635}, "standard_errors_of_sampling": {"electron_barrier_ev": 0.211, "hole_barrier_ev": 0.218, "insulator_gap_ev": 0.292, "density_g_cm3": 0.038, "optical_permittivity": 0.04}, "partly_crystallised_but_counted_with_the_rest": {"stacks": "0 of 10", "cells_of_the_glass": "0 of 6"}, "definitions": "The barrier for holes is the channel's valence edge less the insulator's, and that for electrons is the insulator's conduction edge less the channel's. By our own rule, the glass's valence edge passes over one filled level for every 20 anions, which in oxides usually puts it 0.2 to 0.7 eV under the highest, and with nitrogen can put it further. Its conduction edge passes over up to as many empty levels that are spread over fewer than ten atoms.", "run_times": ["r²SCAN and HSE06 on the channel's crystal in our DFT code (8 atoms): 8 s on 16 vCPUs (Intel Xeon).", "melt, quench and vibrations of the glass with PET-MAD, 6 runs (143 atoms): 3,389 to 4,560 s each on 4 vCPUs (AMD EPYC).", "r²SCAN relaxation of the glass in our DFT code, 6 runs (143 atoms): 222 to 706 s each on 16 vCPUs (AMD EPYC).", "levels of the glass in our DFT code, once with HSE06 and twice with dielectric-dependent PBE0, 6 runs (143 atoms): 237 to 457 s each on 16 vCPUs (AMD EPYC, Intel Xeon).", "melt and quench of the insulator on the channel with PET-MAD, 10 runs (314 atoms): 1,373 to 3,285 s each on 16 vCPUs (AMD EPYC).", "r²SCAN relaxation of the stack in our DFT code, 10 runs (410 atoms): 186 to 609 s each on 16 vCPUs (Intel Xeon)."]}